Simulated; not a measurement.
{"formula": "BaNb2O6", "space_group": "C222_1", "property": "point defect", "of": {"defect": "O vacancy", "site": ["O", "8c", -0.0021, 0.1589, 0.6146]}, "method": {"name": "DD-RSH-CAM supercell at one k-point, with the atoms held where r²SCAN left them after a search in PBEsol, and corrected for its size", "program": "VASP 6.6.1, with our DFT code for the band gap and the permittivities, and pydefect 0.10.1 for the correction", "known_error": "Seven anion vacancies' levels were 0.2 eV from measured ones on average."}, "notes": ["The remaining notes are on the crystal's structure and ground state.", "A real form can lie above another if it is made at high pressure or temperature. DFT can also misrank two forms, as r²SCAN puts rutile above anatase, and hcp Co above bcc.", "In a wide-gap oxide of Ti, V, Nb, Ta, Mo or W, the gap in r²SCAN is typically 0 to 15% below the measured edge of absorption, by our tests."], "caution": "Some of these results are doubtful; see the notes after them.", "structure": {"cell": {"a": 7.821, "b": 12.28, "c": 10.34}, "sites": [["Ba", "4b", 0, 0.0735, 0.25], ["Ba", "4b", 0, 0.6304, 0.25], ["Nb", "8c", 0.2284, 0.3617, 0.0722], ["Nb", "8c", 0.2318, 0.1431, 0.9228], ["O", "4a", 0.1979, 0, 0], ["O", "4a", 0.8089, 0, 0], ["O", "8c", -0.0003, 0.3799, 0.4649], ["O", "8c", -0.0021, 0.1589, 0.6146], ["O", "8c", 0.2197, 0.201, 0.3914], ["O", "8c", 0.2147, 0.4189, 0.25], ["O", "8c", 0.2191, 0.2035, 0.1078]], "relaxed_in": "r²SCAN", "starting_structure": "a measured one from the Crystallography Open Database"}, "values": {"host_band_gap_eV": 5.47, "stable_charges": [2, 1, 0], "further_charges_may_be_stable": true, "transition_levels": [{"charges": "+2/+1", "above_valence_band_eV": 4.75, "below_conduction_band_eV": 0.72}, {"charges": "+1/0", "above_valence_band_eV": null, "below_conduction_band_eV": null}]}, "ground_state": {"method": "r²SCAN", "program": "our DFT code", "energy_above_hull_meV_per_atom": 7, "magnetic_order": "none"}, "notes_on_the_results": {"notes": ["The perfect crystal gains by a distortion that a defect or a carrier set off in another calculation, so it is probably unstable at 0 K, and these numbers are for the undistorted form.", "Charges from +2 to 0 were calculated, in a supercell of 108 atoms whose images lie 10.3 Å apart. There, at one mean-value k-point, away from Γ, VASP relaxed eight defect structures with PBEsol, and then, with r²SCAN, the best at each charge that the defect held. A relaxation stops, often at its first step in the second functional, once it is predicted to gain under 4 meV more in the first or 8 meV in the second, and that gain is counted. One that runs out of steps may have up to 50 meV left. The size correction (after Kumagai and Oba) uses a static permittivity of 25 to 64 by axis. Of three sites it is on the one that is lowest at a charge of +2, by 1.13 and 1.73 eV in PBEsol. Its other charges were started only there, and on another site its levels may differ. Of the seven sites that O has, only three were calculated.", "VASP then ran DD-RSH-CAM on two of the defect's structures and on the perfect cell, with the atoms held. Those are the states that were stable in r²SCAN or might become so, and the hybrid hasn't tested any other charge. The valence-band top is the perfect cell's highest level, moved by r²SCAN's step from its k-point to the true top, and the gap of 5.5 eV is DD-RSH-CAM's by our DFT code. DD-RSH-CAM's share of exact exchange falls from 100% at short range to 20% at long range, which is the inverse of the crystal's electronic permittivity, and is half way between at 0.3 Å. Where a band edge is made of d levels whose shell isn't full, DD-RSH-CAM's gap can be far too wide: by 1 to 3 eV in the monoxides from MnO to NiO (Liu et al., 2020, J. Phys.: Condens. Matter 32, 015502). In our tests it is 0.7 eV too wide in TiO₂, whose shell is empty, and in LiCoO₂, whose cobalt has no moment, it is 6.5 eV where HSE06 gives 4.2.", "As the Fermi level rises through the gap, the defect's charge goes from +2 to +1, then 0. (+2/+1) lies 4.75 eV above the valence-band top and 0.72 eV below the conduction-band bottom. (+1/0) isn't settled: at a charge of 0, a further electron may well be held like the one before it, but this method can't show by how much. It isn't known whether the defect can turn negative.", "Counting from the valence-band top, the study from r²SCAN's energies, in HSE06's gap of 4.4 eV, has (+2/+1) at 3.96 eV; (+1/0) not settled. That puts (+2/+1) 0.49 eV below HSE06's conduction-band bottom. That study's energy at a charge of +1 isn't plain r²SCAN's, whose self-interaction tends to spread a carrier. The trapped electron's energy is taken from its orbital, as calculated in the same structure without that carrier.", "At a charge of +2, its 2 nearest Nb (at first 1.85 to 2.20 Å away) move by 0.2 to 0.6 Å outwards. At a charge of +1, with one unpaired electron and 82% of the atoms' spin on two Nb, its 2 nearest Nb (at first 1.85 to 2.20 Å away) move by 0.2 to 0.6 Å outwards.", "At a charge of +1, DD-RSH-CAM leaves a force of 1.2 eV/Å, net of any in the perfect cell, on an atom, so that state might gain up to some tenths of an eV by relaxing. With self-interaction taken out, the study in r²SCAN traps an electron 0.49 eV from the conduction-band bottom, at a charge of +1. Methods can differ by half an eV or more on such a carrier, even on one structure.", "The remaining notes are on the crystal's structure and ground state.", "The crystal lies 7 meV per atom above another structure of this formula, a measured one (COD 1534920) in space group P2_1/c."]}, "run_times": {"this_property": ["Our DFT code, r²SCAN DFPT permittivity and Born charges with their ground state (36 atoms, 24 k-points, further k-points of its own for the field's response): 58 s on 16 vCPUs (AMD EPYC).", "Our DFT code, RPA@r²SCAN dielectric matrix at one q-point with its ground state (36 atoms, 2 k-points, 2,071 empty bands, 150 eV screening cutoff): 94 s on 16 vCPUs (AMD EPYC).", "Our DFT code, DD-RSH-CAM single point (36 atoms, 16 k-points): 2.7 min on 16 vCPUs (AMD EPYC).", "Our DFT code, DD-RSH-CAM's screened stand-in single point with band energies (36 atoms, 16 k-points, bands at 4 k-points): 6.2 min on 16 vCPUs (AMD EPYC).", "Our DFT code, r²SCAN single point (36 atoms, 24 k-points): 48 s on 4 vCPUs (Intel Xeon Platinum 8488C).", "Our DFT code, HSE06 single point with band energies (36 atoms, 16 k-points, bands at 4 k-points): 4.8 min on 16 vCPUs (AMD EPYC).", "Our DFT code, r²SCAN single point with band energies (36 atoms, 48 k-points, bands at 4 k-points): 3 s on one H100 GPU.", "Our DFT code, r²SCAN DFPT Γ-point phonons, permittivity and Born charges with their ground state (36 atoms, 24 k-points, further k-points of its own for the field's response): 3.8 min on 16 vCPUs (AMD EPYC).", "Our DFT code, r²SCAN DFPT Γ-point phonons with their ground state (36 atoms, 96 k-points): 6.4 min on 16 vCPUs (AMD EPYC).", "pydefect, finite-size charge corrections, 11 runs: 3 to 12 s each on 4 vCPUs, summing to 59 s.", "Its runs, timed or not, include those on the perfect crystal, and the semilocal search for the defect's structures."]}}